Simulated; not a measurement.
{"formula": "K3SbS4", "space_group": "Cmc2_1", "property": "Raman spectrum", "method": {"name": "harmonic modes at Γ, from force constants by displacements in r²SCAN+rVV10, and Born charges and Raman tensors by perturbation theory in r²SCAN, with Placzek's formula for a powder's areas at 532 nm and 300 K, off resonance", "program": "The DFT code, with our own scripts for the modes, their symmetries and their areas", "known_error": "In our tests on 40 insulators, half of 110 measured Raman lines were met within 1.4%, and nine in ten within 7%; the line of largest area was the one that is measured strongest in 8 of 10 crystals (whose spectra we took from memory), and no efficiency was set against a measured one."}, "notes": ["Strongest means of largest area. Widths aren't calculated, and a narrow line may stand taller.", "Only a few kinds of bond are examined in naming a mode's motion, so it may also stretch others.", "Stability away from Γ wasn't calculated.", "The values leave out spin–orbit coupling.", "The remaining notes are on the crystal's structure and ground state.", "The gap in r²SCAN+rVV10 is typically 20 to 30% too narrow, by our tests."], "caution": "Some of these results are doubtful; see the notes after them.", "values": {"lines_allowed_by_symmetry": 45, "strongest_line_cm-1": 354, "strongest_line_percent_of_area": 44, "strongest_line_efficiency_1e-9_per_cm_per_sr": 890, "total_efficiency_1e-9_per_cm_per_sr": 2000, "lines": [{"frequency_cm-1": 24, "symmetry": "A2", "area_percent_of_strongest": null, "kinetic_energy_and_motion": "K 75%, S 21%"}, {"frequency_cm-1": 50, "symmetry": "A1", "area_percent_of_strongest": null, "kinetic_energy_and_motion": "K 52%, S 27%, Sb 21%"}, {"frequency_cm-1": 54, "symmetry": "B1", "area_percent_of_strongest": 1, "kinetic_energy_and_motion": "K 80%, S 20%"}, {"frequency_cm-1": 59, "symmetry": "B2", "area_percent_of_strongest": 1, "kinetic_energy_and_motion": "Sb 46%, S 33%, K 21%; shifts SbS₄ groups"}, {"frequency_cm-1": 62, "symmetry": "A2", "area_percent_of_strongest": "<1", "kinetic_energy_and_motion": "Sb 44%, S 31%, K 25%; shifts SbS₄ groups"}, {"frequency_cm-1": 64, "symmetry": "A1", "area_percent_of_strongest": 4, "kinetic_energy_and_motion": "K 47%, Sb 28%, S 26%"}, {"frequency_cm-1": 68, "symmetry": "B1", "area_percent_of_strongest": 2, "kinetic_energy_and_motion": "K 82%"}, {"frequency_cm-1": 86, "symmetry": "B1", "area_percent_of_strongest": "<1", "kinetic_energy_and_motion": "K 59%, S 40%"}, {"frequency_cm-1": 87, "symmetry": "B2", "area_percent_of_strongest": 2, "kinetic_energy_and_motion": "K 71%, Sb 16%"}, {"frequency_cm-1": 88, "symmetry": "A2", "area_percent_of_strongest": "<1", "kinetic_energy_and_motion": "K 58%, S 42%"}, {"frequency_cm-1": 89, "symmetry": "A1", "area_percent_of_strongest": 2, "kinetic_energy_and_motion": "K 79%"}, {"frequency_cm-1": 96, "symmetry": "B2", "area_percent_of_strongest": 1, "kinetic_energy_and_motion": "K 60%, S 36%"}, {"frequency_cm-1": 106, "symmetry": "A2", "area_percent_of_strongest": "<1", "kinetic_energy_and_motion": "K 82%"}, {"frequency_cm-1": 117, "symmetry": "B2", "area_percent_of_strongest": 1, "kinetic_energy_and_motion": "K 87%"}, {"frequency_cm-1": 117, "symmetry": "A1", "area_percent_of_strongest": 1, "kinetic_energy_and_motion": "K 83%"}, {"frequency_cm-1": 134, "symmetry": "B1", "area_percent_of_strongest": 2, "kinetic_energy_and_motion": "K 46%, S 42%"}, {"frequency_cm-1": 134, "symmetry": "A1", "area_percent_of_strongest": 2, "kinetic_energy_and_motion": "K 46%, S 40%"}, {"frequency_cm-1": 135, "symmetry": "A2", "area_percent_of_strongest": "<1", "kinetic_energy_and_motion": "S 82%, K 18%; turns SbS₄ groups"}, {"frequency_cm-1": 140, "symmetry": "B2", "area_percent_of_strongest": 4, "kinetic_energy_and_motion": "K 65%, Sb 20%"}, {"frequency_cm-1": 144, "symmetry": "B1", "area_percent_of_strongest": 4, "kinetic_energy_and_motion": "S 52%, K 39%"}, {"frequency_cm-1": 148, "symmetry": "A1", "area_percent_of_strongest": 3, "kinetic_energy_and_motion": "S 51%, K 41%"}, {"frequency_cm-1": 151, "symmetry": "B1", "area_percent_of_strongest": "<1", "kinetic_energy_and_motion": "S 59%, K 40%; turns SbS₄ groups"}, {"frequency_cm-1": 152, "symmetry": "A2", "area_percent_of_strongest": "<1", "kinetic_energy_and_motion": "K 87%"}, {"frequency_cm-1": 152, "symmetry": "B2", "area_percent_of_strongest": "<1", "kinetic_energy_and_motion": "K 79%, S 15%"}, {"frequency_cm-1": 156, "symmetry": "A1", "area_percent_of_strongest": "<1", "kinetic_energy_and_motion": "K 78%"}, {"frequency_cm-1": 156, "symmetry": "A2", "area_percent_of_strongest": 1, "kinetic_energy_and_motion": "S 61%, K 39%"}, {"frequency_cm-1": 160, "symmetry": "B2", "area_percent_of_strongest": "<1", "kinetic_energy_and_motion": "S 52%, K 44%"}, {"frequency_cm-1": 180, "symmetry": "A1", "area_percent_of_strongest": 7, "kinetic_energy_and_motion": "S 94%; bends SbS₄ groups"}, {"frequency_cm-1": 181, "symmetry": "B2", "area_percent_of_strongest": "<1", "kinetic_energy_and_motion": "S 97%; bends SbS₄ groups"}, {"frequency_cm-1": 182, "symmetry": "A2", "area_percent_of_strongest": 5, "kinetic_energy_and_motion": "S 93%; bends SbS₄ groups"}, {"frequency_cm-1": 182, "symmetry": "B1", "area_percent_of_strongest": "<1", "kinetic_energy_and_motion": "S 99%; bends SbS₄ groups"}, {"frequency_cm-1": 198, "symmetry": "B1", "area_percent_of_strongest": 8, "kinetic_energy_and_motion": "S 70%, K 21%; bends SbS₄ groups"}, {"frequency_cm-1": 199, "symmetry": "B2", "area_percent_of_strongest": 8, "kinetic_energy_and_motion": "S 71%, K 22%; bends SbS₄ groups"}, {"frequency_cm-1": 199, "symmetry": "A1", "area_percent_of_strongest": 8, "kinetic_energy_and_motion": "S 72%, K 21%; bends SbS₄ groups"}, {"frequency_cm-1": 200, "symmetry": "A2", "area_percent_of_strongest": "<1", "kinetic_energy_and_motion": "S 85%; bends SbS₄ groups"}, {"frequency_cm-1": 203, "symmetry": "A1", "area_percent_of_strongest": 1, "kinetic_energy_and_motion": "S 78%, K 16%; bends SbS₄ groups"}, {"frequency_cm-1": 204, "symmetry": "B2", "area_percent_of_strongest": 2, "kinetic_energy_and_motion": "S 79%, K 16%; bends SbS₄ groups"}, {"frequency_cm-1": 353, "symmetry": "B2", "area_percent_of_strongest": 16, "kinetic_energy_and_motion": "S 98%; stretches Sb–S symmetrically"}, {"frequency_cm-1": 354, "symmetry": "A1", "area_percent_of_strongest": 100, "kinetic_energy_and_motion": "S 99%; stretches Sb–S symmetrically"}, {"frequency_cm-1": 363, "symmetry": "B2", "area_percent_of_strongest": 9, "kinetic_energy_and_motion": "S 78%, Sb 22%; stretches Sb–S antisymmetrically"}, {"frequency_cm-1": 365, "symmetry": "A1", "area_percent_of_strongest": 12, "kinetic_energy_and_motion": "S 77%, Sb 23%; stretches Sb–S antisymmetrically"}, {"frequency_cm-1": 368, "symmetry": "B1", "area_percent_of_strongest": 12, "kinetic_energy_and_motion": "S 76%, Sb 24%; stretches Sb–S antisymmetrically"}, {"frequency_cm-1": 371, "symmetry": "A1", "area_percent_of_strongest": 1, "kinetic_energy_and_motion": "S 73%, Sb 26%; stretches Sb–S antisymmetrically"}, {"frequency_cm-1": 374, "symmetry": "B2", "area_percent_of_strongest": 1, "kinetic_energy_and_motion": "S 73%, Sb 26%; stretches Sb–S antisymmetrically"}, {"frequency_cm-1": 377, "symmetry": "A2", "area_percent_of_strongest": "<1", "kinetic_energy_and_motion": "S 73%, Sb 27%; stretches Sb–S antisymmetrically"}], "optical_modes_by_where_symmetry_allows_them": {"Raman": "10A2", "Raman and infrared": "13A1 + 9B1 + 13B2"}, "mean_electronic_permittivity": 3.71}, "structure": {"cell": {"a": 10.585, "b": 11.229, "c": 7.64}, "sites": [["K", "4a", 0, 0.2026, 0], ["K", "8b", 0.2235, 0.4698, 0.0091], ["Sb", "4a", 0, 0.2552, 0.5009], ["S", "4a", 0, 0.07, 0.356], ["S", "4a", 0, 0.4106, 0.294], ["S", "8b", 0.1808, 0.2707, 0.6776]], "relaxed_in": "r²SCAN+rVV10", "starting_structure": "a measured one from the Crystallography Open Database"}, "measured": ["The measured highest Raman-active phonon that isn't an LO mode is about 390 cm⁻¹, by Raman scattering, on a milled, partly amorphous powder (Nakao et al., Electrochemistry, 2025).", "A measured frequency includes anharmonicity, which a harmonic one leaves out, and a mode that the measurement doesn't see can lie higher."], "ground_state": {"method": "r²SCAN+rVV10", "program": "dft", "energy_above_hull_meV_per_atom": 0, "magnetic_order": "none"}, "notes_on_the_results": {"notes": ["Its lines under 50 cm⁻¹ aren't counted among the strongest, in the shares or in the efficiencies. They lie close to the laser's own line, and their areas go nearly as the inverse square of an unsure frequency. As calculated, and in percent of the strongest line above 50 cm⁻¹, those areas are 7 at 24 and 8 at 50 cm⁻¹.", "In the vibration at 354 cm⁻¹, with the largest move of an atom taken as 0.1 Å, the first-order changes of length include +0.06 to +0.11 Å for Sb–S (2.35 to 2.36 Å long) and −0.07 to +0.01 Å for K–S (3.10 to 3.65 Å long, and changing most at 3.25).", "For the three strongest lines above 50 cm⁻¹, the sites with at least 15% of the kinetic energy are: S1 (38%), S3 (33%) and S2 (27%) in the A1 line at 354 cm⁻¹; S1 (49%), S3 (34%) and S2 (15%) in the B2 line at 353 cm⁻¹; S3 (76%) and Sb (24%) in the B1 line at 368 cm⁻¹. An element's sites are numbered in the structure's order.", "With a least direct gap of only 2.67 eV in r²SCAN+rVV10, the Raman strengths are rough, and in our test a gap of 1.2 eV gave ZnO the wrong strongest line. They grow fast as a gap narrows, so any error in the gap shows in them, and a laser of 2.33 eV that is near the real gap, or above it, gives other strengths, by resonance.", "Polar modes are given at their transverse frequencies, with only the Raman area that is scattered within about 15 cm⁻¹ of those. Their longitudinal and oblique waves scatter at other frequencies, up to 388 cm⁻¹, and are left out of the lines, the total and the shares."]}, "run_times": {"this_property": ["r²SCAN+rVV10 finite-difference Γ-point phonons with their ground state (16 atoms, 32 k-points): 89 s on 16 vCPUs (AMD EPYC).", "r²SCAN DFPT permittivity and Born charges with their ground state (16 atoms, 32 k-points, further k-points of its own for the field's response): 96 s on 4 vCPUs (Intel Xeon Platinum 8488C).", "r²SCAN DFPT Raman tensors and χ⁽²⁾ with their ground state (16 atoms, 3×3×3 k-mesh, further k-points of its own for the field's response): 6.3 min on 16 vCPUs (AMD EPYC).", "Together these used 2.2 vCPU-hours."]}}